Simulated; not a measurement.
{"step": "CN* → C* + N*", "covered_by": "Si*, 14 in the cell, or 14.4 a nm²", "face": "CsCl-type RuSi(110)", "about": "Part of a network of reactions for the thermal atomic layer deposition of RuSi on itself. The slab was cut from the crystal at rev-vdW-DF2's lattice (a = 2.931 Å), and is 6.3 Å thick, with its lowest 50% of atoms held and Ru and Si outermost. In rev-vdW-DF2 it had the lowest surface energy of 8 endings of 5 low-index faces that aren't polar, each in its smallest cell, at chemical potentials midway between those of the film's equilibria with its two neighbouring solids. In rev-vdW-DF2's tests of this slab with Cl, CO and an adatom, a finer k-mesh than the energies' moved an energy of adsorption by up to 0.03 eV (1.5%), a wider cell (where the site was the same) by 0.02 eV (1.1%), and more held layers by 0.04 eV (2.2%), where the percentages are of those energies' mean size. The film is taken to be this form of the crystal, though it may grow in another, or be amorphous.", "method": "Plane-wave PAW DFT in our DFT code. rev-vdW-DF2 made the structures and vibrations, from starts that learned potentials proposed, and r²SCAN+rVV10, optB88-vdW and RPBE are single points on those structures. optB88-vdW is close kin to rev-vdW-DF2, so their agreement shows little. RPBE has no dispersion, so it binds large fragments too weakly, to the slab and to each other. A star marks what is adsorbed. Energies are electronic, with no zero-point energy unless they say so. PET-MAD ran with D3 dispersion. The slab is Ru32Si32, with its lowest 32 atoms held, in a cell of 0.97 nm² by 22.5 Å, with a dipole correction. Its k-mesh is 2×2 shifted for structures and 3×3 for energies, which are extrapolated from a Gaussian smearing of 0.2 eV. Each energy had a search for lower electronic states. rev-vdW-DF2's also tested for a magnet, and the other methods have spin only where it found one. In a bond or a structure the slab's atoms are marked (s) and the layer's (l), and z is from the slab's highest atom under the layer alone. Atoms count as bonded within 1.22 times the sum of their covalent radii plus 0.1 Å, and hollows of different stacking aren't told apart. Wavenumbers are with the slab held still, so by the reduced mass the stretch of a bond to one of its atoms is too low, by up to about half where that atom is much the lighter. The layer is held still too, so the stretch of a heavy atom's bond to one of its light atoms can be several times too low. The layer serves as the surface. Its atoms stay near their places in the lowest arrangement found in which all touch the slab, and none of the slab's moves by over about 1.8 Å. Each energy is taken against that layer alone. Whatever the equation names is added to the whole layer. Whether such a layer would form, or last at a process's temperature, isn't tested here. Each reactant and product is at its lowest found, in a cell of its own with the whole layer.", "the_layer_alone_in_rev-vdW-DF2": {"copies_by_their_bonds": {"Si to 1 Ru and 1 Si": 10, "Si to 2 Ru and 1 Si": 4}, "contacts_of_bonding_length_between_copies": {"Si–Si": 22}}, "search": "The learned potential PET-MAD began 18 scans and 40 guesses with the bonds half made, and refined the lowest. DFT tried 2 of its lowest paths, and a lower one may exist. Moves between sites are taken to be faster than the step.", "known_errors": ["Against 15 barriers of small molecules on Ru, Rh, Ir and NiAl, derived from measurements (three are those of functionals that match molecular beams, one of them RPBE), the mean absolute error was 0.41 eV (46% of the mean size) in rev-vdW-DF2, 0.50 (55%) in r²SCAN+rVV10, 0.35 (39%) in optB88-vdW and 0.16 (18%) in RPBE. On average rev-vdW-DF2 put the 7 from the gas 0.56 eV (77%) too low, the 5 splittings on the surface 0.29 eV (31%) too low and the 3 recombinations 0.28 eV (22%) too high. In rev-vdW-DF2, 29 differences between them of over 0.2 eV (0.87 on average) were 58% off, and 86% had the right sign. So rev-vdW-DF2 missed our pass mark (0.2 eV and 25%, with differences under 50% off and 85% right in sign). RPBE met it. Trends between faces are barely tested. No measured case had a halogen, a precursor or a large ligand, or was on Mo or a silicide.", "That check is of clean faces. Among spectators only two values were checked, water's binding among O on Ru and CO's barrier to burning among O on Rh (with 0.44 of a layer, against the measured 0.5), and the mean absolute error was 0.18 eV (20% of the mean size) in rev-vdW-DF2, 0.33 (37%) in r²SCAN+rVV10, 0.18 (21%) in optB88-vdW and 0.27 (30%) in RPBE. These are too few for a pass.", "A lower arrangement may exist. A fragment that is no step's reactant has seldom had such a start.", "Of 161 random states and tops on covered faces, a search twice as long from another seed found one lower by over 0.1 eV for 29 (18%), by 1.12 eV at most, and only a higher one for 25. It found one for 1 of the 2 that had none.", "In 14 random cases with no spin in the narrower cells, VASP's r²SCAN+rVV10 gave the saddles' heights over their two ends within 0.008 eV of this program's on average (1.0% of their mean size), and 0.04 eV at worst."], "outcome": "On the lowest proposed path DFT couldn't converge this step's saddle, so the barrier is only an estimate, which may be too high or too low. The top is no stationary point: DFT relaxed it with its reacting coordinates held where PET-MAD's path was highest, and with springs on any other bond within the adsorbate that was about to part. ", "top_above_the_reactants_eV": {"clean": {"rev-vdW-DF2": 2.17, "r²SCAN+rVV10": 2.19, "optB88-vdW": 2.23, "RPBE": 2.62}}, "top_above_the_products_eV": {"clean": {"rev-vdW-DF2": 1.88, "r²SCAN+rVV10": 2.0, "optB88-vdW": 1.9, "RPBE": 1.75}}, "reaction_energy_eV": {"covered": {"rev-vdW-DF2": -1.33, "r²SCAN+rVV10": -1.35, "optB88-vdW": -1.58, "RPBE": -0.69, "range": "0.89 eV, 72% of their mean size (0.25 eV without RPBE)", "signs": "agree"}, "clean": {"rev-vdW-DF2": 0.29, "r²SCAN+rVV10": 0.19, "optB88-vdW": 0.33, "RPBE": 0.87}}, "in_rev-vdW-DF2": {"apart": {"CN*": "C to 1 Si", "C*": "C to 4 Si", "N*": "N to 3 Si"}, "at_the_top": {"bonds_to_the_slab_Å": {"C1–Si(l)": [1.79, 1.84], "C1–Si(s)": [1.87], "N2–Si(l)": [1.7, 1.74]}, "bader_charge_e": -3.76, "bader_charges_e": {"C1": -1.96, "N2": -1.8}, "work_function_eV": {"the_layer_alone": 4.31, "with_it": 4.53}, "wavenumbers_cm-1": "284i 232 520 558 757 891", "structure_Å": "C1 0.00 0.00 2.01; N2 1.43 -1.01 3.25; Si(s) 0.14 -0.28 0.16; Si(l) 1.74 0.47 2.39; Si(l) -1.71 -0.32 2.43; Si(l) 1.75 -2.38 2.29"}}, "doubts": ["Some of these results are doubtful; see the notes after them."], "notes_on_the_results": {"doubts": ["CN* moves an atom of the slab or the layer by 0.84 Å, so it doesn't simply lie on the face as that was cut.", "In rev-vdW-DF2 2 of 5 starts of CN* didn't stay as they were. The lowest of those moved an atom of the surface by 1.8 Å, 0.08 eV above the given state.", "C* moves distant atoms of the slab or the layer by up to 0.89 Å, so its energy may include a change of the face itself.", "N* moves distant atoms of the slab or the layer by up to 0.83 Å, so its energy may include a change of the face itself.", "The top moves distant atoms of the slab or the layer by up to 1.0 Å, so its energy may include a change of the face itself."]}, "run_times": ["a search for a fragment's layers with the learned potential PET-MAD (84 atoms): 1,604 s on 16 vCPUs (AMD EPYC).", "anneals by molecular dynamics, and relaxations with a learned potential, and not DFT (78 atoms): 102 s on one shared H100.", "relaxations with a learned potential, and not DFT (78 atoms): 2 s on one shared H100.", "rev-vdW-DF2 relaxation of a slab in our DFT code, 5 runs (78 atoms): 53 to 101 s each on 16 vCPUs (AMD EPYC, Intel Xeon).", "rev-vdW-DF2 single point on a slab in our DFT code, with a search for lower electronic states, 3 runs (78 to 80 atoms): 16 to 291 s each on 16 vCPUs (AMD EPYC, Intel Xeon).", "a search for a fragment's poses with the learned potential PET-MAD (80 atoms): 137 s on 16 vCPUs (AMD EPYC).", "a search for a step's saddles with the learned potential PET-MAD, 2 runs (80 atoms): 851 to 1,205 s each on 16 vCPUs (Intel Xeon).", "rev-vdW-DF2 search for a saddle and its ends in our DFT code, with the learned potential PET-MAD choosing the steps (80 atoms): 1,665 s on 16 vCPUs (Intel Xeon).", "r²SCAN+rVV10 single point on a slab in our DFT code, with a search for lower electronic states, 2 runs (78 to 80 atoms): 135 to 140 s each on 16 vCPUs (AMD EPYC, Intel Xeon).", "optB88-vdW single point on a slab in our DFT code, with a search for lower electronic states, 2 runs (78 to 80 atoms): 36 to 61 s each on 16 vCPUs (AMD EPYC, Intel Xeon).", "RPBE single point on a slab in our DFT code, with a search for lower electronic states, 2 runs (78 to 80 atoms): 33 to 45 s each on 16 vCPUs (AMD EPYC, Intel Xeon).", "rev-vdW-DF2 force constants of an adsorbate by finite differences in our DFT code (80 atoms): 280 s on 16 vCPUs (Intel Xeon)."]}